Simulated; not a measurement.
{"formula": "NaTmS2", "space_group": "R-3m", "property": "quasiparticle band gap", "method": {"name": "G₀W₀ from r²SCAN, without phonons or spin–orbit coupling", "program": "our DFT code", "known_error": "In our tests on five crystals with 4f electrons in the core, to which it gave 4 to 7 eV, G₀W₀ from r²SCAN lay 0.4 to 2.2 eV above the measured gap, mostly an edge of absorption, which real 4f levels can lower."}, "notes": ["The 4f electrons of Tm are held in the core, so this is the gap between the other bands, and any 4f level inside it is missed. There is no harder PAW file with that core, so every run has the usual one for Tm.", "Excitons absorb light below this gap: by some tens of meV in a covalent semiconductor, by up to several tenths of an eV in an oxide, and by 1 to 4 eV where molecular ions or separate groups, such as NO₂⁻ or VO₄³⁻, hold them.", "Our DFT code gives the quasiparticle levels, and our own scripts extrapolate them in plane waves and k-points and interpolate them onto a denser mesh of k-points.", "Coordinates of k are in the reciprocal axes of the conventional cell.", "The remaining notes are on the crystal's structure and ground state.", "Tm is calculated as trivalent, with its 4f electrons held in the core, so their moment and levels are left out. Its PAW file is pslibrary's, regenerated with an added f projector that was set by agreement with VASP.", "Tm's empty 4f level may really lie below the conduction band, and narrow the gap."], "caution": "The crystal's structure or ground state is in some doubt; see the notes after the results.", "structure": {"cell": {"a": 3.912, "c": 19.817}, "sites": [["Na", "3a", 0, 0, 0], ["Tm", "3b", 0, 0, 0.5], ["S", "6c", 0, 0, 0.2418]], "relaxed_in": "r²SCAN", "starting_structure": "a measured one from the Crystallography Open Database"}, "values": {"band_gap_eV": 4.11, "gap_type": "indirect", "valence_top_at": "Γ", "conduction_bottom_at": "zone-boundary point k = (0, 0.5, 1)", "least_direct_gap_eV": 5.07, "least_direct_gap_at": "zone-boundary point k = (0, 0.5, 1)", "numerical_error_eV": 0.06, "quasiparticle_weight_at_valence_top": 0.78, "quasiparticle_weight_at_conduction_bottom": 0.81, "gap_between_the_same_states_in_r²SCAN_eV": 2.74, "gap_between_the_same_states_with_bare_exchange_eV": 9.5}, "ground_state": {"method": "r²SCAN", "program": "our DFT code", "energy_above_hull_meV_per_atom": 0, "band_gap_eV": 2.74, "magnetic_order_without_4f_moments": "none"}, "notes_on_the_results": {"notes": ["On 128 k-points, with the screening and the empty bands cut off at 100 eV, G₀W₀'s gap is an unconverged 3.91 eV. Extrapolating the mesh, from 32 and 128 points, changes that by +0.01 eV. Extrapolating the basis, by runs with harder PAW files and cutoffs of up to 400 eV on a coarser mesh, and by a remainder that is fitted to higher cutoffs in small cells, changes it by +0.19 eV. The numerical error is about ±0.06 eV, mostly from the basis.", "The remaining notes are on the crystal's structure and ground state.", "Learned potentials relaxed some other structures of this formula and put them higher, and DFT didn't calculate them, so one may still be lower."]}, "run_times": {"this_property": ["Our DFT code, G₀W₀@r²SCAN quasiparticle energies with their ground state, 6 runs (4 atoms): from 4 s (4 k-points, 215 bands, 100 eV screening cutoff) to 30 s (4 k-points, 1,606 bands, 400 eV screening cutoff) on 4 vCPUs (Intel Xeon), summing to 72 s.", "Our DFT code, r²SCAN single point with band energies (4 atoms, 108 k-points, bands at 16 k-points): 3 s on 4 vCPUs (Intel Xeon).", "Together these used 5.0 vCPU-minutes."]}}